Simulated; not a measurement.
{"formula": "LaAg2Zn", "space_group": "C2/c", "property": "relaxed structure and formation energy", "method": {"name": "r²SCAN", "program": "dft", "known_error": "On alloys and other crystals with few anions or none in our tests, it missed measured formation enthalpies by 0.05 eV per atom and volumes by 1.5% on average. Its competing phases and elements may have used any of our builds. Put on one zero, their energies agreed within 0.13 meV per atom in nine of ten, but about one magnetic run in fifty ended in another state."}, "notes": ["A learned potential took the relaxation's first steps, and DFT finished it. No distortion of lower symmetry was looked for, except any that an order of spins or orbitals brings, so the crystal may be unstable against one.", "The hull is built from a list of measured and predicted phases of these elements, in the same method. Most of those were relaxed by a learned potential and then loosely by DFT, which in a few left the potential's cell as it was.", "In our tests the cohesive energies of 22 transition metals missed by 0.4 eV per atom on average, and a compound carries its elements' errors in proportion.", "The states at the Fermi level are averaged over about 0.1 eV.", "The formation energy is relative to double hcp La, fcc Ag and hcp Zn."], "caution": "Some of these results are doubtful; see the notes after them.", "structure": {"cell": {"a": 5.539, "b": 13.091, "c": 5.523, "beta": 119.18}, "sites": [["La", "4e", 0, 0.1273, 0.25], ["Ag", "8f", 0.1571, 0.4116, 0.0939], ["Zn", "4e", 0, 0.7533, 0.25]], "relaxed_in": "r²SCAN", "before_relaxation": {"source": "a calculated one from the Alexandria database", "space_group": "C2/c", "cell": {"a": 5.541, "b": 13.225, "c": 5.542, "beta": 118.47}, "sites": [["La", "4e", 0, 0.128, 0.25], ["Ag", "8f", 0.1612, 0.4126, 0.097], ["Zn", "4e", 0, 0.7521, 0.25]]}}, "values": {"formation_energy_eV_per_atom": -0.269, "energy_above_hull_meV_per_atom": 38, "cohesive_energy_eV_per_atom": 3.05, "band_gap_eV": 0.0, "states_at_fermi_level_per_eV_per_atom": 0.49, "unenhanced_sommerfeld_coefficient_mJ_per_K2_per_mol_of_atoms": 1.16, "density_g_per_cm3": 7.98, "volume_Å3_per_atom": 21.85, "magnetic_order": "none", "dimensions_of_bonding": 3, "is_polar": false, "nearest_neighbours_Å": {"Ag–Zn": 2.66, "La–Zn": 3.17}, "neighbours": {"La": "4 Zn (2 at 3.17 and 2 at 3.22 Å) and 8 Ag at 3.21 to 3.32 Å", "Ag": "2 Zn at 2.66 and 2.72 Å, 4 Ag (1 at 2.77, 1 at 2.99 and 2 at 3.32 Å) and 4 La at 3.21 to 3.32 Å", "Zn": "4 Ag (2 at 2.66 and 2 at 2.72 Å), 2 Zn at 2.80 Å and 4 La (2 at 3.17 and 2 at 3.22 Å)"}, "lowest_mixture_of_other_formulas": [{"formula": "La14Ag51", "space_group": "P-6", "share_of_atoms": 0.503, "formation_energy_eV_per_atom": -0.253, "structure_is_from": "the Materials Project"}, {"formula": "LaAgZn", "space_group": "Imm2", "share_of_atoms": 0.317, "formation_energy_eV_per_atom": -0.352, "structure_is_by_analogy": true}, {"formula": "LaZn4", "space_group": "Cmcm", "share_of_atoms": 0.18, "formation_energy_eV_per_atom": -0.372, "structure_is_from": "the Materials Project"}], "energy_above_that_mixture_meV_per_atom": 38}, "notes_on_the_results": {"notes": ["In a separate calculation of its elastic constants at 0 K, a strain lowered the structure's energy, so it came out mechanically unstable. These values are for it undistorted.", "Another structure of this formula, one built by analogy in space group Fm-3m, lies 109 meV per atom above the crystal.", "No lower state came from starting with parallel or opposed spins."]}, "run_times": {"relaxation_and_ground_state": ["The learned potential PET-MAD, first guess at the structure, which DFT may not use (8 atoms): 14 s on 4 vCPUs (AMD EPYC).", "r²SCAN single point, 4 runs (8 atoms): from 8 s (60 k-points, spin-polarised) to 30 s (320 k-points, light settings) on 4 vCPUs, summing to 76 s.", "r²SCAN single point, 9 runs: from 10 s (8 atoms, 224 k-points, spin-polarised, light settings) to 50 s (16 atoms, 160 k-points, spin-polarised, light settings) on 16 vCPUs (Intel Xeon), summing to 3.6 min.", "r²SCAN relaxation (8 atoms, 240 k-points, 5 steps): 16 s on 16 vCPUs (Intel Xeon).", "r²SCAN single point with band energies (8 atoms, 240 k-points, bands at 404 k-points): 20 s on 16 vCPUs (Intel Xeon).", "Together these used 73 vCPU-minutes."]}}